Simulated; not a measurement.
{"formula": "LaVO4", "space_group": "I4_1/amd", "property": "point defect", "of": {"defect": "F on O's site"}, "method": {"name": "HSE06 supercell at one k-point, with the atoms held where r²SCAN left them after a search in PBEsol, and corrected for its size", "program": "VASP 6.6.1, with our DFT code for the band gap and the permittivities, and pydefect 0.10.1 for the correction", "known_error": "Twenty donors' levels were 0.13 eV from measured ones on average, but the eight deeper than 0.1 eV were 0.3 off and the worst 1.2."}, "notes": ["Charges from +1 to −1 were calculated, in a supercell of 48 atoms whose images lie 9.9 Å apart. There, at one mean-value k-point, away from Γ, VASP relaxed eight defect structures with PBEsol, and then, with r²SCAN, the best at each charge that the defect held. A relaxation stops, often at its first step in the second functional, once it is predicted to gain under 4 meV more in the first or 8 meV in the second, and that gain is counted. One that runs out of steps may have up to 50 meV left. The size correction (after Kumagai and Oba) uses a static permittivity of 10.5 to 14.9 by axis.", "Only the nearest neighbours are listed, so longer bonds may be left out.", "In such a compound of V, HSE06's gap may be too wide as well as too narrow, and the levels' depths err with it.", "The remaining notes are on the crystal's structure and ground state.", "In our tests on thirteen oxides of pentavalent V, the gap in r²SCAN was from 13% narrower than the measured one to 30% wider, and more often wider."], "values": {"host_band_gap_eV": 4.58, "stable_charges": [1, 0], "transition_levels": [{"charges": "+1/0", "above_valence_band_eV": 3.07, "below_conduction_band_eV": 1.51}]}, "structure": {"origin_choice": 2, "cell": {"a": 7.468, "c": 6.543}, "sites": [["La", "4a", 0, 0.75, 0.125], ["V", "4b", 0, 0.25, 0.375], ["O", "16h", 0, 0.0731, 0.2088]], "relaxed_in": "r²SCAN", "starting_structure": "a calculated one from the Materials Project"}, "ground_state": {"method": "r²SCAN", "program": "our DFT code", "energy_above_hull_meV_per_atom": 0, "magnetic_order": "none"}, "notes_on_the_results": {"notes": ["VASP then ran HSE06 on two of the defect's structures and on the perfect cell, with the atoms held. Those are the states that were stable in r²SCAN or might become so, and the hybrid hasn't tested any other charge. The valence-band top is the perfect cell's highest level, moved by r²SCAN's step from its k-point to the true top, and the gap of 4.6 eV is HSE06's by our DFT code.", "As the Fermi level rises through the gap, the defect's charge goes from +1 to 0. (+1/0) lies 3.07 eV above the valence-band top and 1.51 eV below the conduction-band bottom. No negative state was found to be stable in the gap.", "Counting from the valence-band top, the study from r²SCAN's energies, in the same gap, has (+1/0) at 3.43 eV.", "At a charge of +1, it has 1 V at 1.83 Å and 2 La at 2.54 to 2.68 Å, where O had 1 V at 1.71 Å and 2 La at 2.47 to 2.55 Å. At a charge of 0, with one unpaired electron and 93% of the atoms' spin on one V, it has 1 V at 1.91 Å and 2 La at 2.51 to 2.61 Å, where O had 1 V at 1.71 Å and 2 La at 2.47 to 2.55 Å."]}, "run_times": {"this_property": ["Our DFT code, r²SCAN single point (12 atoms, 45 k-points): 4 s on 4 vCPUs (AMD EPYC).", "Our DFT code, HSE06 single point with band energies (12 atoms, 3×3×3 k-mesh, bands at 1 k-point): 13 s on 16 vCPUs (AMD EPYC).", "Our DFT code, r²SCAN single point with band energies (12 atoms, 5×5×5 k-mesh, bands at 4 k-points): 5 s on 4 vCPUs (AMD EPYC).", "Our DFT code, r²SCAN DFPT Γ-point phonons, permittivity and Born charges with their ground state (12 atoms, 45 k-points, 45-point k-mesh for the density and further k-points of its own for the field's response): 10 s on 16 vCPUs (AMD EPYC).", "pydefect, finite-size charge corrections, 9 runs: 2 to 3 s each on 4 vCPUs (AMD EPYC), summing to 21 s.", "Its runs, timed or not, include those on the perfect crystal, and the semilocal search for the defect's structures."]}}